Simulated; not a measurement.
{"material": "AlN with Li on 12.5% of the cation sites and Hf on 25% of the cation sites, stress-free", "wanted": "its permittivity, stiffness and piezoelectric constants", "series": ["AlN with 6 Li on cation sites and 12 X on cation sites, in a cell of 48 formula units, stress-free: the element X changes", "AlN with n Li on cation sites and 2n Hf on cation sites, in a cell of 48 formula units, stress-free: the number n changes"], "method": "Plane-wave PAW DFT in our DFT code, at 0 K, in a neutral periodic cell of 48 formula units, Al30Hf12Li6N48, with a smooth cutoff centred at 570 eV (510 in HSE06). Structures were searched with the learned potential PET-MAD, and relaxed on the forces of r²SCAN+rVV10. The cations are in one fixed quasi-random arrangement. The cell's a and c are relaxed, and it keeps its hexagonal shape. Values in r²SCAN, PBEsol, LDA and HSE06 are each relaxed again in that functional, on its own lattice. Gaps are between the last filled and the first empty level on four k-points that include Γ, after a search for lower electronic states. Optical permittivities and Born charges are by perturbation theory, on k-points that our DFT code refines. The ions' harmonic response, the stiffness and the Berry phases are by finite differences on the k-point (¼, ¼, ¼), and in HSE06 on those four points.", "definitions": "Permittivities are relative and at fixed strain, stiffnesses are at fixed field, and piezoelectric constants are the proper ones. All are those of one domain, with no part from moving walls, hopping defects or a change of phase. Axis 3 is c, from a cation to the anion that it bonds along c, and the tensors are averaged about it. d33f = e33/C33 and e31f = e31 − e33·C13/C33 are a clamped film's, kt² = e33²/(e33² + ε₀·ε33·C33), and the sound speed is the longitudinal one at open circuit. The effective polar frequency is that at which one vibration with all the Born charges' strength would give the ions' part of the permittivity. The shifts are means along axis 3, for a field or a strain along it, and linearity is tested only there. Coordinations are Hoppe's effective ones.", "known_errors": ["Mean errors of r²SCAN+rVV10 against measurements at room temperature, with marks that were set beforehand: undoped wurtzites' stiffness, 5% on 15 values (mark 10%); undoped wurtzites' piezoelectric constants, 17% on 6 values (mark 20%); undoped wurtzites' static permittivity, 8% on 5 values (mark 15%); AlScN's stiffness, 5% on 14 values (mark 10%) and 8% on 6 changes with doping (mark 50%); AlScN's piezoelectric constants e, 10% on 11 values (mark 20%) and 22% on 2 changes with doping (mark 50%); AlScN's piezoelectric constants d, 13% on 7 values (mark 30%); d33 in wurtzite alloys other than AlScN, 57% on 4 values (mark 30%), which misses; their gain in d33, 37% on 6 changes with doping (mark 50%); AlN alloys' coupling, 36% on 7 values (mark 30%) and 65% on 2 changes with doping (mark 50%), which misses; AlN alloys' sound speed, 6% on 5 values (mark 7%) and 20% on 3 changes with doping (mark 50%); AlN alloys' static permittivity, 19% on 8 values (mark 20%); wurtzites' optical permittivity, 12% on 11 values (mark 10%) and 37% on 5 changes with doping (mark 50%), which misses.", "For AlN and its alloys alone, the sizes were off by these amounts: static permittivity −35 to +15% (9 values); constants e −13 to +24% (14 values); constants d −22 to +28% (9 values); coupling −4 to +94% (7 values); stiffness −16 to +14% (19 values); optical permittivity −6 to −3% (3 values).", "Most alloys' measured values are films' or resonators', and laboratories differ by up to about half, so that error may not all be the method's. Strained films, GaN's piezoelectric constants and hosts other than AlN, GaN and ZnO weren't checked against measurements.", "Against denser k-meshes, in three alloys, the semilocal permittivities, stiffnesses and e33 moved by 0.2% at most, and the shears' e by under 2%.", "In 8 polar cells VASP, along our DFT code's patterns of shifts, differed on average by 12.6% in the ions' part of ε33, 1.2% in e33 and 0.3% in C33.", "In 12 nitride alloys, the standard deviation between two or three quasi-random arrangements was 0 to 8% in e33, 1 to 12% in d33f and 0 to 5% in ε33."], "phases": {"wurtzite": {"static_permittivity_33": {"r²SCAN+rVV10": 16.76, "r²SCAN": 17.03, "PBEsol": 18.11, "LDA": 18.06, "HSE06": 16.76}, "static_permittivity_11": {"r²SCAN+rVV10": 9.27, "r²SCAN": 9.3, "PBEsol": 9.88, "LDA": 9.73, "HSE06": 9.19}, "optical_permittivity_33": {"r²SCAN+rVV10": 5.35, "r²SCAN": 5.31, "PBEsol": 5.93, "LDA": 5.88, "HSE06": 5.11}, "optical_permittivity_11": {"r²SCAN+rVV10": 5.0, "r²SCAN": 4.97, "PBEsol": 5.48, "LDA": 5.45, "HSE06": 4.79}, "e33_C_per_m2": {"r²SCAN+rVV10": 3.32, "r²SCAN": 3.28, "PBEsol": 3.52, "LDA": 3.66, "HSE06": 3.29}, "e31_C_per_m2": {"r²SCAN+rVV10": -0.8, "r²SCAN": -0.78, "PBEsol": -0.8, "LDA": -0.86, "HSE06": -0.72}, "e15_C_per_m2": {"r²SCAN+rVV10": -0.19, "r²SCAN": -0.18, "PBEsol": -0.19, "LDA": -0.2, "HSE06": -0.17}, "d33_pm_per_V": {"r²SCAN+rVV10": 43.2, "r²SCAN": 41.3, "PBEsol": 63.4, "LDA": 68.6, "HSE06": 43.0}, "d31_pm_per_V": {"r²SCAN+rVV10": -14.8, "r²SCAN": -14.1, "PBEsol": -21.4, "LDA": -23.2, "HSE06": -14.4}, "d15_pm_per_V": {"r²SCAN+rVV10": -1.8, "r²SCAN": -1.7, "PBEsol": -1.9, "LDA": -1.9, "HSE06": -1.6}, "d33f_pm_per_V": {"r²SCAN+rVV10": 20.64, "r²SCAN": 20.34, "PBEsol": 25.71, "LDA": 26.13, "HSE06": 20.88}, "e31f_C_per_m2": {"r²SCAN+rVV10": -3.33, "r²SCAN": -3.21, "PBEsol": -3.91, "LDA": -4.21, "HSE06": -3.25}, "thickness_coupling_kt2_percent": {"r²SCAN+rVV10": 31.6, "r²SCAN": 30.7, "PBEsol": 36.1, "LDA": 37.4, "HSE06": 31.6}, "C33_GPa": {"r²SCAN+rVV10": 161, "r²SCAN": 161, "PBEsol": 137, "LDA": 140, "HSE06": 157}, "C11_GPa": {"r²SCAN+rVV10": 281, "r²SCAN": 279, "PBEsol": 264, "LDA": 277, "HSE06": 281}, "C12_GPa": {"r²SCAN+rVV10": 132, "r²SCAN": 128, "PBEsol": 131, "LDA": 140, "HSE06": 131}, "C13_GPa": {"r²SCAN+rVV10": 123, "r²SCAN": 120, "PBEsol": 121, "LDA": 128, "HSE06": 121}, "C44_GPa": {"r²SCAN+rVV10": 104, "r²SCAN": 103, "PBEsol": 100, "LDA": 105, "HSE06": 106}, "sound_speed_along_c_km_per_s": {"r²SCAN+rVV10": 6.52, "r²SCAN": 6.5, "PBEsol": 6.22, "LDA": 6.28, "HSE06": 6.46}, "gap_eV": {"r²SCAN+rVV10": 2.05, "r²SCAN": 2.08, "PBEsol": 1.68, "LDA": 1.65, "HSE06": 2.8}, "lattice_constants_A": {"r²SCAN+rVV10": [3.29, 4.883], "r²SCAN": [3.293, 4.91], "PBEsol": [3.306, 4.84], "LDA": [3.282, 4.782], "HSE06": [3.299, 4.873]}, "what_explains_them_in_r²SCAN+rVV10": {"c_over_a": 1.484, "mean_u": 0.4051, "least_and_most_buckling_of_a_column_A": [0.14, 0.58], "volume_per_cation_site_A3": 22.9, "density_g_per_cm3": 5.538, "by_element": {"Al": {"coordination": 3.9, "bond_A": 1.903, "bader_charge_e": 2.49, "born_charge_11_33_e": [2.65, 2.87], "shift_against_N_pm_per_MV_per_cm": 0.35, "shift_against_N_pm_per_percent_of_strain": 1.29}, "Li": {"coordination": 3.8, "bond_A": 2.08, "bader_charge_e": 0.88, "born_charge_11_33_e": [0.91, 1.04], "shift_against_N_pm_per_MV_per_cm": 1.24, "shift_against_N_pm_per_percent_of_strain": 1.74}, "Hf": {"coordination": 4.1, "bond_A": 2.047, "bader_charge_e": 2.32, "born_charge_11_33_e": [3.56, 4.18], "shift_against_N_pm_per_MV_per_cm": 0.62, "shift_against_N_pm_per_percent_of_strain": 2.49}, "N": {"coordination": 3.8, "bond_A": 1.946, "bader_charge_e": -2.25, "born_charge_11_33_e": [-2.66, -2.97]}}, "largest_shear_stress_that_the_held_shape_leaves_GPa": 0.5, "effective_polar_frequency_11_33_per_cm": [605, 410], "ions'_part_of_the_permittivity_33": {"linear": 11.41, "between fields of ±1 MV/cm": 11.37}, "with_the_ions_clamped": {"e33_C_per_m2": -0.37, "C33_GPa": 378}, "ions'_part_of_e33_C_per_m2": {"linear": 3.69, "between strains of ±0.5%": 3.7}}}}, "changes": {"from": "AlN, stress-free", "the wurtzite phase's static permittivity along c": {"r²SCAN+rVV10": 7.61, "r²SCAN": 7.86, "PBEsol": 8.32, "LDA": 8.53, "HSE06": 7.61, "methods_agree_on_the_sign": "yes"}, "the wurtzite phase's e33, in C/m²": {"r²SCAN+rVV10": 1.81, "r²SCAN": 1.82, "PBEsol": 1.93, "LDA": 2.02, "HSE06": 1.76, "methods_agree_on_the_sign": "yes"}, "the wurtzite phase's d33 with its plane clamped, in pm/V": {"r²SCAN+rVV10": 16.72, "r²SCAN": 16.53, "PBEsol": 21.23, "LDA": 21.7, "HSE06": 16.86, "methods_agree_on_the_sign": "yes"}, "the wurtzite phase's thickness coupling kt², in %": {"r²SCAN+rVV10": 24.8, "r²SCAN": 24.3, "PBEsol": 28.5, "LDA": 29.5, "HSE06": 24.5, "methods_agree_on_the_sign": "yes"}, "the wurtzite phase's C33, in GPa": {"r²SCAN+rVV10": -223, "r²SCAN": -223, "PBEsol": -217, "LDA": -231, "HSE06": -224, "methods_agree_on_the_sign": "yes"}}, "r²SCAN+rVV10_structure_of_the_wurtzite_phase": {"cell_A": [[9.871, 0.0, 0.0], [0.0, 11.399, 0.0], [0.0, 0.0, 9.767]], "fractional_positions": {"Al": "0.9995 0.0108 0.0151; 0.1639 0.2418 0.9961; 0.9963 0.0060 0.5006; 0.1515 0.2484 0.5124; 0.9977 0.1668 0.7475; 0.1666 0.4083 0.7512; 0.0046 0.6788 0.2677; 0.1528 0.9150 0.2558; 0.9920 0.4998 0.5140; 0.0005 0.6721 0.7350; 0.1572 0.9183 0.7474; 0.3309 0.1671 0.2562; 0.5074 0.4081 0.2635; 0.5059 0.2464 0.5088; 0.3407 0.5028 0.0207; 0.5027 0.7396 0.0321; 0.5049 0.9245 0.2526; 0.5032 0.9046 0.7461; 0.8354 0.2457 0.0046; 0.6715 0.1635 0.2623; 0.6746 0.0025 0.5104; 0.8379 0.2450 0.5075; 0.6735 0.1656 0.7438; 0.8280 0.4100 0.7476; 0.6580 0.5027 0.0037; 0.8400 0.9174 0.2629; 0.6783 0.5026 0.5057; 0.8358 0.7455 0.5022; 0.6687 0.6730 0.7459; 0.8421 0.9166 0.7411", "Li": "0.9983 0.1586 0.2592; 0.1637 0.7530 0.5136; 0.3275 0.1713 0.7449; 0.3262 0.6821 0.2440; 0.3348 0.6749 0.7191; 0.6726 0.6650 0.2535", "Hf": "0.1584 0.4048 0.2353; 0.9950 0.4934 0.9731; 0.1740 0.7493 0.9763; 0.3339 0.0012 0.9891; 0.5015 0.2543 0.9978; 0.3287 0.0060 0.5065; 0.4981 0.4220 0.7342; 0.3247 0.5005 0.4773; 0.5108 0.7489 0.4662; 0.6723 0.9975 0.9914; 0.8264 0.4168 0.2499; 0.8312 0.7509 0.0080", "N": "0.9943 0.9922 0.2005; 0.1762 0.2371 0.1872; 0.9950 0.1668 0.4651; 0.1386 0.4092 0.4450; 0.9982 0.0035 0.6971; 0.1497 0.2548 0.7032; 0.9960 0.1701 0.9469; 0.1809 0.4108 0.9591; 0.9929 0.5146 0.1833; 0.1473 0.7608 0.1891; 0.9900 0.6553 0.4597; 0.1559 0.9301 0.4476; 0.9968 0.4959 0.7169; 0.1548 0.7584 0.7394; 0.9924 0.6630 0.9361; 0.1539 0.9337 0.9465; 0.3360 0.0036 0.2063; 0.5037 0.2430 0.2101; 0.3307 0.1857 0.4530; 0.5181 0.4118 0.4620; 0.3350 0.9850 0.7146; 0.5164 0.2481 0.7029; 0.3302 0.1730 0.9507; 0.4957 0.4277 0.9474; 0.3427 0.4772 0.2183; 0.5105 0.7681 0.2193; 0.3330 0.6680 0.4557; 0.5124 0.9369 0.4467; 0.3155 0.4870 0.6860; 0.5228 0.7561 0.6830; 0.3486 0.6578 0.9794; 0.5051 0.8988 0.9455; 0.6720 0.0042 0.2010; 0.8178 0.2480 0.1938; 0.6708 0.1654 0.4566; 0.8330 0.4109 0.4622; 0.6707 0.9998 0.7090; 0.8315 0.2493 0.7018; 0.6758 0.1698 0.9399; 0.8133 0.4074 0.9477; 0.6521 0.4882 0.1922; 0.8452 0.7576 0.2093; 0.6850 0.6551 0.4556; 0.8315 0.9162 0.4580; 0.6809 0.5074 0.7001; 0.8350 0.7526 0.7029; 0.6587 0.6608 0.9487; 0.8491 0.9225 0.9395"}}, "run_times": ["one phase's search with PET-MAD, and its r²SCAN+rVV10 relaxations in our DFT code, 2 runs (96 atoms): 181 to 264 s each on 8 vCPUs (AMD EPYC).", "r²SCAN+rVV10 relaxations and responses to fields and strains, for 1 phase, in our DFT code (96 atoms): 915 s on 16 vCPUs (AMD EPYC).", "the phases relaxed again in r²SCAN, in our DFT code, with steps from PET-MAD (96 atoms): 71 s on 8 vCPUs (AMD EPYC).", "r²SCAN relaxations and responses to fields and strains, for 1 phase, in our DFT code (96 atoms): 607 s on 16 vCPUs (AMD EPYC).", "the phases relaxed again in PBEsol, in our DFT code, with steps from PET-MAD (96 atoms): 81 s on 8 vCPUs (Intel Xeon).", "PBEsol relaxations and responses to fields and strains, for 1 phase, in our DFT code (96 atoms): 1,038 s on 16 vCPUs (Intel Xeon).", "the phases relaxed again in LDA, in our DFT code, with steps from PET-MAD (96 atoms): 64 s on 8 vCPUs (AMD EPYC).", "LDA relaxations and responses to fields and strains, for 1 phase, in our DFT code (96 atoms): 531 s on 16 vCPUs (AMD EPYC).", "HSE06 relaxations and responses to fields and strains, for 1 phase, in our DFT code (96 atoms): 195 s on one H100."]}